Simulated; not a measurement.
{"material": "amorphous SiO₂/largely crystalline HfO₂ with an oxide layer of 50% Dy and 50% Gd, at 3.6×10¹⁴ cations/cm²", "family": "thinner and thicker dipole layers between amorphous silica and largely crystalline hafnia", "design": {"dopant": "Dy", "codopant": "Gd", "share": 50, "cations": 4}, "added_cations_1e14_per_cm2": {"Dy": 1.81, "Gd": 1.81}, "method": "Learned potentials made this structure. NEP89 quenched the two films, and PET-MAD relaxed them, and then, with every mass set to 25 u, melted the middle of the stack at 5000 K, held it at 3200 K for 4.5 ps, cooled it to 1400 K in 9 ps and then to 100 K, and relaxed it. r²SCAN in VASP at 420 eV (PAW, Γ point, dipole correction) then relaxed it for up to 12 steps, towards 0.12 eV/Å. Atoms tagged 0 stayed where the potentials put them, and those tagged 2 moved as one body. A threshold shift is the vacuum step of a blank, which is the same stack with a layer of HfO₂, less this stack's. The learned potential is poor for open 4f shells, so it melted Y in place of Dy, and only the DFT relaxation tells the two apart. There Dy is trivalent, with its 4f electrons held in the core, so their levels are left out of the gap. The learned potential is poor for open 4f shells, so it melted Y in place of Gd, and only the DFT relaxation tells the two apart. There Gd is trivalent, with its 4f electrons held in the core, so their levels are left out of the gap. Our DFT code has no PAW file of Eu, Gd or Yb with 4f in the core, so VASP calculated these cells. The undoped ones are our DFT code's. The blank's layer has as many cations as this one. What HSE06 adds to the blank is taken from a blank with eight. No cell was tested for whether bonds still join the silica to the hafnia.", "check_against_measurements": "At this dose the method failed its check. With La, Al and Y, mean shifts from the blank were 0.165 V off, where predicting no shift gives 0.166, though the three came out in the measured order. From the stack with no layer, which wasn't the check's zero, they were 0.05 V off. The measured values were interpolated or scaled from other doses, and the other elements and quantities are unchecked at this one. Measured with Dy alone, in other stacks: about −0.25 V from a 1 nm cap, of which an unknown share reached the interface (Van Elshocht et al., Journal of Vacuum Science and Technology B 27, 209, 2009). Measured with Gd alone, in other stacks: about −0.35 V from a cap of unknown dose, though +0.11 V without the gate's silicon overlayer (Caraveo-Frescas et al., Applied Physics Letters, 2012).", "limits": "There is no silicon channel, gate metal or fixed charge, and the layer was put at the interface by hand. The potentials have no explicit long-range electrostatics. PET-MAD's energies favour large dipoles more than r²SCAN's do, so it probably exaggerates differences between layers. The slab's free faces can set its gap. The melt's height is fixed by an assumed volume for each oxide, which the added thickness mostly repeats.", "note": "This is one small glass. Its step scatters from glass to glass by 0.6 to 1.2 V, depending on the layer, so only the mean of many is a prediction. A state's shares are of its weight inside VASP's PAW spheres, and another division would give other shares.", "caution": "Some of these results are doubtful; see the notes after them.", "zero_of_the_shifts": "The blank only adds HfO₂ to HfO₂, which should shift nothing, yet its vacuum step lies 0.21 ± 0.05 V from that of the stack with no layer, for an unknown cause. So the zero of these shifts is unsure by about that much, and those from the blank were mostly more negative than the measured ones.", "threshold_shift_of_all_cells_V": {"mean": -0.305, "standard_error": 0.072, "cells": 127, "mean_from_the_stack_with_no_layer": -0.09}, "r2SCAN": {"vacuum_step_hafnia_less_silica_eV": -2.286, "slab_gap_eV": 3.669, "highest_filled_state_shares": {"O": 0.97, "Si": 0.01, "Hf": 0.0, "Dy": 0.02, "Gd": 0.0}, "lowest_empty_state_shares": {"O": 0.13, "Si": 0.0, "Hf": 0.86, "Dy": 0.0, "Gd": 0.01}, "threshold_shift_V": 0.671, "largest_force_left_eV_per_angstrom": 0.526, "dopants": {"Dy": {"effective_coordination_number": 4.51, "oxygen_bond_angstrom": 2.183, "share_of_its_oxygens_on_Si": 0.78, "share_of_its_oxygens_on_Hf": 0.22}, "Gd": {"effective_coordination_number": 5.39, "oxygen_bond_angstrom": 2.29, "share_of_its_oxygens_on_Si": 0.67, "share_of_its_oxygens_on_Hf": 0.75}}, "Si_O_Si_bridges": 38, "oxygens_on_one_Si": 20, "O_O_bonds": 0}, "structure_from_the_learned_potentials": {"cell_angstrom": [10.5, 10.5, 28.0], "elements": "O O Si O O O O Si O O O Si O O O Si O Si Si O O O O O O O Si O Si Si O O O Si O O Si O Si O Si O O O O Si O O Si O Si O O O O Si O O Si O O Si Si O O Si Si O Si Si O O O O Hf O O O O O O O O O Hf Hf O Hf Hf O O Hf O Hf O O O Hf O Hf Hf O O O O O O Hf Hf O O O Hf Hf O O Hf O Hf O O Hf O O O Hf O O O O Hf Hf O Hf O O O Hf O O O O Hf Hf O Dy Gd O O O Gd O O Dy", "tags": "1000100110000110010010110010011010101111100110011111001110000100111100112212111222122212111221121121212122212211121212112222122111122211211121211111111111", "positions_angstrom": [[6.37, 9.055, 9.987], [10.329, 9.98, 5.527], [3.38, 1.358, 6.23], [6.757, 5.049, 8.424], [0.693, 9.579, 10.084], [6.169, 8.656, 5.727], [4.841, 9.188, 7.909], [5.002, 5.841, 15.464], [10.426, 5.922, 14.321], [3.032, 5.545, 5.302], [8.821, 7.913, 5.603], [7.364, 7.682, 6.27], [7.902, 3.769, 6.455], [9.918, 8.449, 12.176], [4.181, 10.323, 13.167], [0.332, 0.782, 6.346], [10.494, 8.426, 7.635], [4.167, 2.086, 9.232], [10.331, 9.633, 8.725], [9.469, 2.91, 8.451], [8.118, 5.742, 12.748], [4.723, 3.605, 9.051], [4.549, 6.118, 9.835], [5.263, 0.902, 9.516], [10.488, 4.592, 6.747], [1.016, 7.548, 5.336], [10.072, 3.716, 9.734], [3.54, 8.05, 5.964], [9.413, 3.357, 6.891], [0.593, 5.811, 15.775], [8.997, 4.657, 10.467], [0.295, 0.471, 7.949], [0.049, 2.592, 10.756], [10.304, 8.426, 6.005], [1.85, 5.042, 16.533], [1.853, 0.997, 5.91], [3.465, 9.254, 12.139], [5.274, 2.406, 17.613], [2.875, 2.929, 11.795], [7.949, 7.068, 10.4], [0.143, 2.06, 12.276], [9.912, 2.078, 6.023], [6.963, 6.157, 5.967], [6.409, 4.876, 10.964], [0.802, 4.642, 9.209], [3.625, 4.202, 6.068], [1.872, 6.428, 7.468], [4.461, 7.269, 16.158], [7.67, 8.326, 9.392], [3.863, 9.467, 10.547], [5.538, 4.943, 9.504], [1.716, 2.168, 12.678], [3.558, 1.579, 7.837], [3.666, 2.724, 5.379], [4.408, 5.19, 14.183], [5.026, 9.774, 9.456], [4.311, 2.722, 12.58], [4.324, 0.111, 5.763], [2.386, 6.914, 5.984], [5.187, 4.408, 6.436], [7.48, 7.823, 7.87], [0.41, 9.608, 11.694], [4.714, 9.126, 6.308], [2.556, 3.998, 7.292], [1.878, 9.537, 12.337], [7.888, 5.607, 11.128], [6.541, 3.382, 17.866], [3.036, 2.118, 10.381], [6.7, 4.818, 6.813], [1.29, 4.928, 7.703], [10.19, 0.493, 12.266], [8.809, 9.482, 9.292], [6.42, 5.705, 22.634], [1.17, 8.459, 20.873], [9.632, 3.075, 17.449], [1.162, 5.732, 20.682], [0.925, 7.312, 16.408], [6.233, 4.477, 19.052], [6.378, 6.99, 18.252], [4.674, 8.461, 20.861], [4.672, 0.486, 20.676], [6.42, 0.455, 22.629], [8.381, 7.422, 16.73], [2.918, 5.707, 22.627], [9.923, 9.579, 21.171], [8.168, 1.742, 22.266], [2.937, 4.562, 18.965], [8.169, 6.991, 22.263], [4.681, 0.499, 18.5], [2.995, 9.849, 18.959], [9.842, 4.998, 16.502], [4.67, 1.744, 22.26], [4.669, 3.21, 20.871], [4.694, 1.483, 14.009], [7.684, 2.32, 18.316], [9.92, 8.144, 22.698], [6.549, 6.343, 15.326], [8.25, 0.442, 18.687], [6.418, 8.146, 22.685], [4.635, 5.989, 18.576], [4.67, 6.996, 22.255], [9.821, 9.651, 18.948], [6.418, 2.896, 22.695], [3.066, 1.815, 18.527], [1.166, 3.207, 20.87], [9.917, 5.702, 22.634], [8.176, 8.456, 20.873], [1.296, 0.834, 18.529], [9.915, 4.326, 21.163], [9.916, 2.894, 22.691], [7.585, 4.319, 16.98], [9.89, 4.542, 18.994], [8.306, 6.016, 18.239], [2.916, 4.327, 21.163], [2.596, 4.48, 11.656], [2.923, 8.146, 22.684], [6.444, 8.213, 16.299], [9.923, 0.454, 22.642], [8.244, 0.338, 15.034], [2.89, 7.09, 18.516], [2.917, 2.895, 22.69], [2.923, 9.578, 21.159], [8.175, 0.48, 20.685], [4.671, 5.731, 20.678], [10.058, 7.053, 18.564], [1.168, 1.742, 22.262], [2.924, 0.454, 22.627], [1.112, 2.576, 17.235], [9.013, 2.065, 15.836], [6.43, 10.114, 19.101], [3.092, 3.249, 17.048], [6.42, 4.327, 21.165], [8.166, 3.203, 20.87], [1.167, 6.993, 22.262], [6.641, 1.377, 14.424], [9.963, 1.648, 18.845], [8.167, 5.73, 20.681], [1.243, 5.879, 18.565], [4.689, 4.852, 16.83], [4.889, 9.737, 16.926], [1.165, 0.484, 20.681], [9.653, 2.881, 13.249], [6.426, 9.579, 21.16], [9.962, 8.729, 17.054], [8.001, 10.031, 16.898], [8.923, 7.687, 13.767], [2.92, 8.664, 16.959], [9.732, 9.361, 15.101], [3.803, 7.781, 12.625], [7.15, 9.029, 14.631], [8.696, 4.283, 14.394], [3.56, 2.149, 15.519], [1.146, 9.992, 17.051], [4.181, 5.818, 12.024]]}, "structure_after_r2SCAN": {"cell_angstrom": [10.5, 10.5, 28.0], "elements": "O O Si O O O O Si O O O Si O O O Si O Si Si O O O O O O O Si O Si Si O O O Si O O Si O Si O Si O O O O Si O O Si O Si O O O O Si O O Si O O Si Si O O Si Si O Si Si O O O O Hf O O O O O O O O O Hf Hf O Hf Hf O O Hf O Hf O O O Hf O Hf Hf O O O O O O Hf Hf O O O Hf Hf O O Hf O Hf O O Hf O O O Hf O O O O Hf Hf O Hf O O O Hf O O O O Hf Hf O Dy Gd O O O Gd O O Dy", "tags": "1000100110000110010010110010011010101111100110011111001110000100111100112212111222122212111221121121212122212211121212112222122111122211211121211111111111", "positions_angstrom": [[6.406, 9.098, 9.98], [10.329, 9.98, 5.527], [3.38, 1.358, 6.23], [6.757, 5.049, 8.424], [0.799, 9.712, 10.018], [6.169, 8.656, 5.727], [4.841, 9.188, 7.909], [5.648, 5.752, 15.065], [10.902, 5.818, 13.904], [3.032, 5.545, 5.302], [8.821, 7.913, 5.603], [7.364, 7.682, 6.27], [7.902, 3.769, 6.455], [10.188, 8.333, 11.889], [4.434, 10.151, 13.148], [0.332, 0.782, 6.346], [10.494, 8.426, 7.635], [4.154, 2.088, 9.224], [10.331, 9.633, 8.725], [9.469, 2.91, 8.451], [8.321, 5.721, 12.576], [4.723, 3.605, 9.051], [4.521, 6.143, 9.718], [5.23, 0.892, 9.547], [10.488, 4.592, 6.747], [1.016, 7.548, 5.336], [10.071, 3.697, 9.73], [3.54, 8.05, 5.964], [9.413, 3.357, 6.891], [1.174, 5.677, 15.308], [8.949, 4.67, 10.297], [0.295, 0.471, 7.949], [-0.056, 2.648, 10.891], [10.304, 8.426, 6.005], [2.474, 4.927, 16.018], [1.853, 0.997, 5.91], [3.526, 9.223, 12.146], [5.881, 2.346, 17.213], [2.969, 2.825, 11.82], [7.944, 7.096, 10.372], [0.189, 1.989, 12.337], [9.912, 2.078, 6.023], [6.963, 6.157, 5.967], [6.385, 4.945, 10.932], [0.834, 4.586, 9.218], [3.625, 4.202, 6.068], [1.872, 6.428, 7.468], [5.156, 7.122, 15.894], [7.682, 8.346, 9.374], [3.928, 9.358, 10.561], [5.525, 4.956, 9.464], [1.761, 2.106, 12.682], [3.558, 1.579, 7.837], [3.666, 2.724, 5.379], [4.99, 5.177, 13.782], [5.04, 9.761, 9.444], [4.453, 2.484, 12.432], [4.324, 0.111, 5.763], [2.386, 6.914, 5.984], [5.187, 4.408, 6.436], [7.48, 7.823, 7.87], [0.554, 9.628, 11.611], [4.714, 9.126, 6.308], [2.556, 3.998, 7.292], [1.992, 9.732, 12.31], [7.895, 5.616, 11.018], [7.16, 3.3, 17.439], [2.992, 2.122, 10.348], [6.7, 4.818, 6.813], [1.29, 4.928, 7.703], [10.174, 0.408, 12.328], [8.84, 9.482, 9.334], [7.071, 5.711, 22.103], [1.821, 8.465, 20.342], [10.272, 2.956, 17.079], [1.812, 5.737, 20.151], [1.512, 7.146, 16.025], [6.891, 4.502, 18.526], [7.074, 6.967, 17.81], [5.324, 8.467, 20.33], [5.323, 0.492, 20.145], [7.071, 0.461, 22.098], [9.08, 7.209, 16.18], [3.568, 5.712, 22.096], [10.573, 9.585, 20.64], [8.819, 1.748, 21.735], [3.567, 4.564, 18.451], [8.82, 6.997, 21.732], [5.299, 0.468, 18.005], [3.623, 9.816, 18.437], [10.459, 4.853, 16.086], [5.321, 1.75, 21.729], [5.319, 3.216, 20.34], [5.22, 1.308, 13.761], [8.272, 2.32, 18.05], [10.57, 8.15, 22.167], [7.197, 6.221, 14.914], [8.894, 0.432, 18.089], [7.068, 8.152, 22.154], [5.284, 5.996, 18.037], [5.32, 7.002, 21.724], [10.51, 9.689, 18.44], [7.068, 2.902, 22.164], [3.633, 1.771, 18.106], [1.816, 3.213, 20.339], [10.568, 5.708, 22.103], [8.826, 8.462, 20.342], [1.873, 0.748, 18.029], [10.566, 4.332, 20.632], [10.567, 2.9, 22.16], [8.195, 4.099, 16.428], [10.504, 4.496, 18.511], [8.987, 5.954, 17.793], [3.567, 4.333, 20.632], [2.712, 4.386, 11.799], [3.574, 8.152, 22.153], [7.117, 8.174, 15.945], [10.574, 0.46, 22.111], [8.912, 0.256, 14.51], [3.516, 7.078, 18.031], [3.568, 2.901, 22.159], [3.574, 9.584, 20.628], [8.826, 0.486, 20.154], [5.322, 5.737, 20.147], [10.659, 7.022, 18.157], [1.819, 1.748, 21.731], [3.575, 0.46, 22.096], [1.696, 2.466, 16.727], [9.56, 1.4, 16.02], [7.061, 10.152, 18.594], [3.664, 3.178, 16.662], [7.07, 4.333, 20.634], [8.817, 3.209, 20.34], [1.817, 6.999, 21.731], [7.185, 1.208, 14.112], [10.629, 1.672, 18.526], [8.818, 5.736, 20.15], [1.902, 5.912, 18.037], [5.327, 4.735, 16.382], [5.56, 9.673, 16.443], [1.816, 0.49, 20.15], [9.731, 2.556, 13.52], [7.077, 9.585, 20.629], [10.56, 8.659, 16.596], [8.585, 9.676, 16.529], [9.323, 7.55, 13.527], [3.562, 8.64, 16.383], [10.322, 9.226, 14.683], [3.623, 7.738, 12.73], [7.737, 8.974, 14.227], [8.929, 4.438, 14.236], [4.152, 1.954, 15.248], [1.75, 9.89, 16.548], [4.161, 5.897, 11.872]]}, "notes_on_the_results": {"known_limit": "Where our DFT code holds a lanthanide's 4f shell in the core, it uses pslibrary's PAW files with an added f projector. That projector was set by agreement with VASP, so a repeat in VASP isn't wholly independent. "}, "run_times": ["melt and quench of 2 cells with the learned potential PET-MAD, 64 runs (154 atoms): 1,922 to 4,210 s each on 4 vCPUs (AMD EPYC, Intel Xeon).", "r²SCAN relaxation in VASP, 128 runs (154 atoms): 624 to 10,352 s each on 16 vCPUs (AMD EPYC, Intel Xeon).", "HSE06 single point in VASP, 4 runs (154 atoms): 999 to 1,909 s each on 16 vCPUs (AMD EPYC, Intel Xeon)."]}